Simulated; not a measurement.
{"step": "Hf(CH2)(CH3)* → Hf(CH3)* + CH2*", "face": "HfSi(210)", "about": "Part of a network of reactions for the thermal atomic layer deposition of HfSi on itself. The slab was cut from the crystal at rev-vdW-DF2's lattice (a = 6.878, b = 3.778, c = 5.234 Å), and is 6.0 Å thick, with its lowest 42% of atoms held and Si outermost. In rev-vdW-DF2 it had the lowest surface energy of 39 endings of 9 low-index faces that aren't polar, each in its smallest cell, at chemical potentials midway between those of the film's equilibria with its two neighbouring solids. In rev-vdW-DF2's tests of this slab with Cl, CO and an adatom, a finer k-mesh than the energies' moved an energy of adsorption by up to 0.004 eV (0.2%), a wider cell (where the site was the same) by 0.009 eV (0.5%), and more held layers by 0.07 eV (4.1%), where the percentages are of those energies' mean size.", "method": "Plane-wave PAW DFT in our DFT code. rev-vdW-DF2 made the structures and vibrations, from starts that learned potentials proposed, and r²SCAN+rVV10, optB88-vdW and RPBE are single points on those structures. optB88-vdW is close kin to rev-vdW-DF2, so their agreement shows little, and RPBE has no dispersion, so it binds large fragments too weakly. A star marks what is adsorbed. Each fragment is alone in its cell on a clean face, where a film that grows is crowded and rough. Energies are electronic, with no zero-point energy unless they say so. The slab is Hf24Si24, with its lowest 20 atoms held, in a cell of 1.07 nm² by 22.5 Å, with a dipole correction. Its k-mesh is 2×2 shifted for structures and 3×3 for energies, which are extrapolated from a Gaussian smearing of 0.2 eV. Each energy had a search for lower electronic states. rev-vdW-DF2's also tested for a magnet, and the other methods have spin only where it found one. Wavenumbers are with the slab held still, so by the reduced mass the stretch of a bond to one of its atoms is too low, by up to about half where that atom is much the lighter. Reactants and products are each at their lowest found, and apart, from runs that aren't among those timed here. Atoms count as bonded within 1.22 times the sum of their covalent radii plus 0.1 Å, and hollows of different stacking aren't told apart.", "search": "The learned potential PET-MAD began 18 scans and 40 guesses with the bonds half made, and refined the lowest, which it also tried at 24 other places. Another learned potential climbed from 32 copies of the lowest tops. DFT tried 3 of the lowest paths, and a lower one may exist. Moves between sites and conformers are taken to be faster than the step. One calculator jumped between all these structures, which is the likely cause of any warning on its trajectory's energy.", "known_errors": ["Against 15 barriers of small molecules on Ru, Rh, Ir and NiAl, derived from measurements (three are those of functionals that match molecular beams, one of them RPBE), the mean absolute error was 0.41 eV (46% of the mean size) in rev-vdW-DF2, 0.50 (55%) in r²SCAN+rVV10, 0.35 (39%) in optB88-vdW and 0.16 (18%) in RPBE. On average rev-vdW-DF2 put the 7 from the gas 0.56 eV (77%) too low, the 5 splittings on the surface 0.29 eV (31%) too low and the 3 recombinations 0.28 eV (22%) too high. In rev-vdW-DF2, 29 differences between them of over 0.2 eV (0.87 on average) were 58% off, and 86% had the right sign. So rev-vdW-DF2 missed our pass mark (0.2 eV and 25%, with differences under 50% off and 85% right in sign). RPBE met it. Trends between faces are barely tested. No measured case had a halogen, a precursor or a large ligand, or was on Mo or a silicide.", "In all 26 whole reactions that were checked against tabulated enthalpies (of metal halides, carbonyls and RuO₄), all four methods put the way from the gaseous precursor to the film too far uphill, by a mean 1.6 to 1.9 eV a molecule (47% to 57% of the mean size). Their spread doesn't show this error, and how it's shared among the steps is unknown.", "A random 162 steps were searched again on PET-MAD alone, about three times as hard and from another seed. In rev-vdW-DF2 its top was over 0.1 eV lower (about 14% of a typical barrier) in 24, and that much higher in 11. Only 10 of the lower ones were converged saddles that lead to the products, and those were at most 0.5 eV lower.", "As a test of the program alone, VASP made r²SCAN+rVV10 single points on the same structures for 1099 steps of smaller fragments without spin. Its barriers differed from our DFT code's by a mean 0.004 eV (0.6% of their mean size), and by at most 0.03."], "outcome": "The top is a saddle that was converged on DFT's forces, with a negative curvature along its mode. DFT relaxations from its two sides gave the structures before and after it. Those could stop at 0.05 eV/Å, so either may be a shelf and no true minimum.", "top_above_the_reactants_eV": {"rev-vdW-DF2": 1.2, "r²SCAN+rVV10": 1.35, "optB88-vdW": 1.14, "RPBE": 1.03, "range": "0.32 eV, 27% of their mean size (0.21 eV without RPBE)"}, "reaction_energy_eV": {"rev-vdW-DF2": 0.42, "r²SCAN+rVV10": 0.51, "optB88-vdW": 0.43, "RPBE": 0.43, "range": "0.09 eV, 20% of their mean size (0.09 eV without RPBE)", "signs": "agree"}, "rates": {"about": "By transition-state theory, at kT/h over the highest in free energy of the top and the two sides, with no tunnelling, diffusion or count of equivalent paths. Where two fragments meet, a constant is per site, and is to be multiplied by both coverages. The adsorbate's atoms vibrate harmonically on a rigid slab, with imaginary modes and those under 50 cm⁻¹ raised to that, which understates the entropy of what is loosely bound.", "°C": [200, 300, 400], "forward": {"rev-vdW-DF2_zero_point_change_to_the_top_eV": 0.02, "rev-vdW-DF2_prefactor_over_the_top_at_300_°C_per_s": "3.9e+12", "log10_rate_constant_per_s": {"rev-vdW-DF2": [-0.4, 1.9, 3.5], "r²SCAN+rVV10": [-2.1, 0.5, 2.3], "optB88-vdW": [0.2, 2.3, 3.9], "RPBE": [1.4, 3.3, 4.7], "range": [3.5, 2.8, 2.4], "range_without_RPBE": [2.3, 1.8, 1.6]}}, "backward": {"rev-vdW-DF2_zero_point_change_to_the_top_eV": 0.0, "rev-vdW-DF2_prefactor_over_the_top_at_300_°C_per_s": "5.7e+12", "log10_rate_constant_per_s": {"rev-vdW-DF2": [4.5, 6.0, 7.0], "r²SCAN+rVV10": [3.8, 5.4, 6.5], "optB88-vdW": [5.2, 6.5, 7.5], "RPBE": [6.4, 7.5, 8.3], "range": [2.6, 2.1, 1.8], "range_without_RPBE": [1.4, 1.1, 1.0]}}}, "in_rev-vdW-DF2": {"apart": {"Hf(CH2)(CH3)*": "Hf to 4 Hf and 2 Si; C to 2 Hf; C to 1 Hf", "Hf(CH3)*": "Hf to 4 Hf and 2 Si; C to 1 Hf", "CH2*": "C to 2 Hf and 1 Si"}, "along_the_path": {"before": {"eV_against_the_top_on_the_structures_mesh": -0.8, "parting_Hf1–C2_Å": 2.29, "bonded": "Hf to 4 Hf and 2 Si; C to 1 Hf and 1 Si; H to 1 Hf; C to 1 Hf"}, "top": {"eV_against_the_top_on_the_structures_mesh": 0.0, "parting_Hf1–C2_Å": 3.84, "bonded": "Hf to 3 Hf and 2 Si; C to 1 Hf and 1 Si; C to 1 Hf"}, "after": {"eV_against_the_top_on_the_structures_mesh": -0.51, "parting_Hf1–C2_Å": 4.3, "bonded": "Hf to 4 Hf and 2 Si; C to 2 Hf and 1 Si; H to 1 Hf; C to 1 Hf"}}, "at_the_top": {"bonds_to_the_slab_Å": {"Hf1–Si(s)": [2.51, 2.82], "Hf1–Hf(s)": [3.05, 3.09, 3.12], "C2–Si(s)": [1.96], "C2–Hf(s)": [2.22], "C5–Hf(s)": [2.54]}, "own_bonds_Å": {"C2–H3": 1.1, "C2–H4": 1.1, "Hf1–C5": 2.23, "C5–H6": 1.11, "C5–H7": 1.11, "C5–H8": 1.12}, "bader_charge_e": -0.76, "bader_charges_e": {"Hf1": 0.92, "C2": -1.09, "H3": 0.01, "H4": -0.01, "C5": -0.59, "H6": 0.0, "H7": 0.03, "H8": -0.03}, "work_function_eV": {"clean": 4.4, "with_it": 3.83}, "d_band_centre_of_the_bonded_atoms_when_clean_eV": 1.39, "largest_move_of_a_slab_atom_Å": 0.4, "wavenumbers_cm-1": "44i 64 85 135 144 226 283 336 370 389 481 488 547 663 712 1168 1306 1338 1353 2759 2866 2900 2918 2980", "structure_Å": "Hf1 0.00 0.00 1.36; C2 -2.70 -2.72 1.57; H3 -2.31 -3.48 2.27; H4 -3.08 -1.85 2.13; C5 -0.96 1.84 2.18; H6 -1.75 1.30 2.74; H7 -1.33 2.88 2.10; H8 -0.05 1.92 2.83; Si(s) -0.48 -0.16 -1.10; Hf(s) 1.93 1.04 -0.82; Hf(s) -0.99 2.36 -0.31; Hf(s) 1.35 -2.17 -0.44; Si(s) -1.31 -2.24 0.27; Hf(s) -3.75 -3.37 -0.28"}}, "run_times": ["a search for a fragment's poses with the learned potential PET-MAD (56 atoms): 295 s on 16 vCPUs (Intel Xeon).", "a search for a step's saddles with the learned potential PET-MAD (56 atoms): 463 s on 16 vCPUs (Intel Xeon).", "rev-vdW-DF2 search for a saddle and its ends in our DFT code, with the learned potential PET-MAD choosing the steps, 3 runs (56 atoms): 359 to 4,110 s each on 16 vCPUs (AMD EPYC, Intel Xeon).", "rev-vdW-DF2 relaxation of a slab in our DFT code (48 atoms): 69 s on 16 vCPUs (Intel Xeon).", "rev-vdW-DF2 single point on a slab in our DFT code, with a search for lower electronic states, 3 runs (48 to 56 atoms): 25 to 305 s each on 16 vCPUs (Intel Xeon).", "r²SCAN+rVV10 single point on a slab in our DFT code, with a search for lower electronic states, 2 runs (48 to 56 atoms): 90 to 323 s each on 16 vCPUs (AMD EPYC, Intel Xeon).", "optB88-vdW single point on a slab in our DFT code, with a search for lower electronic states, 2 runs (48 to 56 atoms): 50 to 72 s each on 16 vCPUs (AMD EPYC).", "RPBE single point on a slab in our DFT code, with a search for lower electronic states, 2 runs (48 to 56 atoms): 24 to 32 s each on 16 vCPUs (AMD EPYC).", "searches for saddles and their ends with a learned potential, and not DFT (56 atoms): 33 s on one shared H100.", "rev-vdW-DF2 relaxation of a held top in our DFT code, with the learned potential PET-MAD choosing the steps (56 atoms): 117 s on 16 vCPUs (Intel Xeon).", "rev-vdW-DF2 force constants of an adsorbate by finite differences in our DFT code, 2 runs (56 atoms): 322 to 487 s each on 16 vCPUs (AMD EPYC, Intel Xeon)."]}